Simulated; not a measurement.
{"formula": "La4Ni2In5", "space_group": "P2/m", "property": "plasma frequency and Fermi velocity", "method": {"name": "r²SCAN", "program": "The DFT code and BoltzTraP2 26.3.1", "known_error": "In our tests on 28 metals, its plasma frequencies missed the measured ones by 13% in the median and were mostly too high, most of all in the magnets Fe and FeSn, at 1.7 and 2.6 times the measured."}, "notes": ["BoltzTraP2 interpolated the bands from 1463 irreducible k-points. The sums over the Fermi surface are at 300 K, without spin–orbit coupling. The plasma frequency is Drude's, unscreened. All electrons are taken to have one mean free path λ, which isn't calculated. Correlations that make electrons heavier are left out."], "structure": {"cell": {"a": 7.865, "b": 3.745, "c": 9.914, "beta": 95.02}, "sites": [["La", "2m", 0.2743, 0, 0.5533], ["La", "2m", 0.3356, 0, 0.1491], ["Ni", "2n", 0.4292, 0.5, 0.3709], ["In", "1b", 0, 0.5, 0], ["In", "2n", 0.0504, 0.5, 0.3118], ["In", "2n", 0.3084, 0.5, 0.8442]], "relaxed_in": "r²SCAN", "starting_structure": "a calculated one from the Alexandria database"}, "values": {"plasma_frequency_eV": 3.32, "rms_fermi_velocity_1e5_m_per_s": 3.93, "resistivity_times_mean_free_path_1e-16_ohm_m2": 18.9, "lowest_plasma_frequency_eV": 2.68, "highest_plasma_frequency_eV": 4.12, "resistivity_times_mean_free_path_along_best_axis_1e-16_ohm_m2": 13.8, "resistivity_times_mean_free_path_along_worst_axis_1e-16_ohm_m2": 26.4}, "ground_state": {"method": "r²SCAN", "program": "dft", "energy_above_hull_meV_per_atom": 110, "magnetic_order": "none"}, "notes_on_the_results": {"notes": ["The plasma frequency is 4.12 eV along b, 3.00 at 8° from [101] and 2.68 at 6° from [10−1], with a root mean square of 3.32. On their own k-mesh, these sums have 0.72 states per eV and atom at the Fermi level.", "The resistivity times λ is 13.8 × 10⁻¹⁶ Ω m² along b, 20.6 at 18° from [101] and 26.4 at 5° from [10−1], with a harmonic mean of 18.9."]}, "run_times": {"this_property": ["r²SCAN single point with band energies, 7 runs (11 atoms, 160 k-points): from 9 s (bands at 80 k-points) to 68 s (bands at 320 k-points) on 16 vCPUs, summing to 3.6 min.", "BoltzTraP2, band interpolation and Boltzmann transport, 4 runs (11 atoms): from 3 s (9 bands, 80 irreducible k-points) to 11 s (10 bands, 1,463 irreducible k-points) on 4 vCPUs (AMD EPYC), summing to 24 s.", "Together these used 59 vCPU-minutes."]}}